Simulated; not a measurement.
{"formula": "Ag8GeS6", "space_group": "Pna2_1", "property": "effective masses", "method": {"name": "r²SCAN without spin–orbit coupling or phonons, as the bare bands' conductivity masses, averaged over each edge's carriers at 300 K", "program": "The DFT code and BoltzTraP2 26.3.1", "known_error": "In our tests against HSE06 with spin–orbit coupling, r²SCAN's mean masses were 8% off for the electrons of 12 semiconductors and 13% off for the holes of nine, which were mostly too light."}, "notes": ["A carrier's mass is the harmonic mean over directions.", "The distance to the next band is the least at one k-point, among the states within 0.1 eV of the edge.", "A density-of-states mass gives the effective density of states at 300 K, and can lie under the conductivity mass where a band isn't parabolic.", "The remaining notes are on the crystal's structure and ground state.", "r²SCAN puts Cu's and Ag's filled d levels too high, so such a compound's gap is typically 0.6 to 1.1 eV too narrow, and can close."], "values": {"electron_mass_mₑ": 0.22, "electron_masses_by_direction_mₑ": {"along a": 0.2, "along c": 0.22, "along b": 0.24}, "electron_density_of_states_mass_mₑ": 0.21, "effective_density_of_conduction_states_at_300_K_per_cm3": 2.4e+18, "conduction_bottom_at": "Γ", "distance_to_the_next_conduction_band_eV": 0.89, "hole_mass_mₑ": 2.5, "hole_masses_by_direction_mₑ": {"along c": 1.8, "along a": 2.4, "along b": 3.9}, "hole_density_of_states_mass_mₑ": 2.1, "effective_density_of_valence_states_at_300_K_per_cm3": 7.7e+19, "valence_top_at": "Γ", "distance_to_the_next_valence_band_eV": 0.0}, "structure": {"cell": {"a": 15.187, "b": 7.489, "c": 10.618}, "sites": [["Ag", "4a", 0.0137, 0.0175, 0], ["Ag", "4a", 0.059, 0.2337, 0.2236], ["Ag", "4a", 0.0683, 0.5725, 0.9048], ["Ag", "4a", 0.0911, 0.6064, 0.5825], ["Ag", "4a", 0.1324, 0.2698, 0.7582], ["Ag", "4a", 0.2234, 0.0057, 0.9714], ["Ag", "4a", 0.2305, 0.8765, 0.5755], ["Ag", "4a", 0.2407, 0.6353, 0.7945], ["Ge", "4a", 0.1234, 0.7317, 0.2372], ["S", "4a", 0.004, 0.7274, 0.1164], ["S", "4a", 0.1139, 0.8259, 0.7549], ["S", "4a", 0.1204, 0.2709, -0.0056], ["S", "4a", 0.1217, 0.4942, 0.3631], ["S", "4a", 0.1276, 0.9727, 0.3612], ["S", "4a", 0.2402, 0.7286, 0.1125]], "relaxed_in": "r²SCAN", "starting_structure": "a measured one from the Crystallography Open Database"}, "ground_state": {"method": "r²SCAN", "program": "dft", "energy_above_hull_meV_per_atom": 0, "magnetic_order": "none"}, "run_times": {"this_property": ["r²SCAN single point with band energies, 8 runs (60 atoms, 24 k-points): from 69 s (bands at 16 k-points) to 8.5 min (bands at 160 k-points) on 16 vCPUs (AMD EPYC), summing to 48 min.", "BoltzTraP2, band interpolation and Boltzmann transport (60 atoms, 13 bands, 360 irreducible k-points): 6 s on 4 vCPUs (AMD EPYC).", "Together these used 13 vCPU-hours."]}}